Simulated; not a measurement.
{"fragment": "SiN(C(CH3)(NCH(CH3)2))(CH(CH3)2)", "formula": "SiC8H17N2", "face": "δ-Ni₂Si(100)", "about": "Part of a network of reactions for the thermal atomic layer deposition of Ni2Si on itself. The slab was cut from the crystal at rev-vdW-DF2's lattice (a = 5.016, b = 3.715, c = 7.040 Å), and is 6.9 Å thick, with its lowest 44% of atoms held and Ni outermost. In rev-vdW-DF2 it had the lowest surface energy, by only 1 to 3%, of 57 endings of 9 low-index faces that aren't polar, each in its smallest cell, at chemical potentials midway between those of the film's equilibria with its two neighbouring solids. In rev-vdW-DF2's tests of this slab with Cl, CO and an adatom, a finer k-mesh than the energies' moved an energy of adsorption by up to 0.007 eV (0.5%), a wider cell (where the site was the same) by 0.009 eV (0.7%), and more held layers by 0.07 eV (5.0%), where the percentages are of those energies' mean size. The film is taken to be this form of the crystal, though it may grow in another, or be amorphous.", "method": "Plane-wave PAW DFT. rev-vdW-DF2 made the structures and vibrations, from starts that learned potentials proposed, and r²SCAN+rVV10, optB88-vdW and RPBE are single points on those structures. optB88-vdW is close kin to rev-vdW-DF2, so their agreement shows little, and RPBE has no dispersion, so it binds large fragments too weakly. A star marks what is adsorbed. Each fragment is alone in its cell on a clean face, where a film that grows is crowded and rough. Energies are electronic, with no zero-point energy unless they say so. The slab is Ni72Si36, with its lowest 48 atoms held, in a cell of 1.57 nm² by 25 Å, with a dipole correction. Its k-mesh is 2×2 shifted for structures and 2×2 shifted for energies, which are extrapolated from a Gaussian smearing of 0.2 eV. Each energy had a search for lower electronic states. rev-vdW-DF2's also tested for a magnet, and the other methods have spin only where it found one. Free molecules and solids were relaxed in rev-vdW-DF2 too, in cells and meshes of their own, and each method has one cutoff for them and the slab. Atoms count as bonded within 1.22 times the sum of their covalent radii plus 0.1 Å, and hollows of different stacking aren't told apart. Wavenumbers are with the slab held still, so by the reduced mass the stretch of a bond to one of its atoms is too low, by up to about half where that atom is much the lighter.", "search": "The learned potential PET-MAD relaxed 112 starts, which were made by docking it at random sites. It then tried 96 changes to the lowest. Another learned potential relaxed 144 more starts. DFT relaxed 4 of the proposed structures.", "known_errors": ["Against 9 binding energies of H, O and small molecules on Ru, Rh and Ir, derived from measurements, the mean absolute error was 0.33 eV (29% of the mean size) in rev-vdW-DF2, 0.49 (43%) in r²SCAN+rVV10, 0.33 (29%) in optB88-vdW and 0.29 (25%) in RPBE. In rev-vdW-DF2, all of them were too strong. RPBE's error is mostly that of NH₃ and two alkanes, which it binds too weakly or not at all. In rev-vdW-DF2, 7 differences between them of over 0.2 eV (0.61 on average) were 25% off, and 100% had the right sign. So rev-vdW-DF2 missed our pass mark (0.2 eV and 25%, with differences under 50% off and 85% right in sign). Trends between faces are barely tested. No measured case had a halogen, a precursor or a large ligand, or was on Mo or a compound.", "A random 75 early fragments were searched again, about three times as hard and from another seed. In rev-vdW-DF2 that found a state over 0.1 eV lower (3% of a mean formation energy) in 6 of them, by at most 0.8 eV. The larger ones among them had had about 50 to 65 starts on PET-MAD, where later ones have 112."], "first_starts_that_became_something_else_on_PET-MAD": {"[CH3][CH]([CH3])[N]1[Si]2[N]([CH]([CH3])[CH3])[C]12[CH3]*": 20, "cyclo[C(CH3)(NCH(CH3)2)N(CH(CH3)2)Si]*": 3, "iPr-amd* + Si*": 1}, "formation_energy_eV": {"reaction": "8 CH4(g) + 2 NH3(g) + SiH4(g) → SiN(C(CH3)(NCH(CH3)2))(CH(CH3)2)* + 12.5 H2(g)", "rev-vdW-DF2": 4.1, "r²SCAN+rVV10": 4.87, "optB88-vdW": 4.05, "RPBE": 7.3, "range": "3.25 eV, 64% of their mean size (0.82 eV without RPBE)", "signs": "agree"}, "in_rev-vdW-DF2": {"bonded": "N to 1 Ni; Si to 4 Ni and 1 Si", "bonds_to_the_slab_Å": {"N6–Ni(s)": [1.95], "Si18–Ni(s)": [2.29, 2.3, 2.39, 2.52], "Si18–Si(s)": [2.41]}, "own_bonds_Å": {"C1–C5": 1.51, "C5–N6": 1.32, "N6–C7": 1.49, "C7–C9": 1.53, "C7–C13": 1.53, "C5–N17": 1.37, "N17–Si18": 1.79, "N17–C19": 1.49, "C19–C21": 1.53, "C19–C25": 1.53}, "bader_charge_e": 0.26, "bader_charges_e": {"C1": 0.03, "C5": 1.0, "N6": -1.08, "C7": 0.32, "C9": 0.02, "C13": 0.01, "N17": -1.41, "Si18": 0.91, "C19": 0.34, "C21": 0.01, "C25": 0.02}, "work_function_eV": {"clean": 4.96, "with_it": 3.79}, "d_band_centre_of_the_bonded_atoms_when_clean_eV": -1.49, "largest_move_of_a_slab_atom_Å": 0.82, "wavenumbers_cm-1": "26 36 53 65 82 112 124 147 159 173 195 202 218 235 244 261 272 301 312 319 386 404 418 457 472 490 567 584 695 782 857 860 886 901 913 927 929 992 1009 1040 1103 1114 1122 1132 1157 1161 1296 1313 1319 1324 1339 1340 1351 1359 1364 1371 1399 1423 1424 1428 1429 1440 1440 1448 1448 1459 1521 2716 2928 2932 2944 2955 2958 2975 2977 2996 3005 3007 3007 3011 3019 3021 3026 3133", "poses_and_their_eV_above_it_on_the_structures_mesh": [["N to 1 Ni; Si to 4 Ni and 1 Si", 0.0], ["N to 1 Ni; Si to 4 Ni and 1 Si", 0.1], ["N to 1 Ni; Si to 3 Ni and 1 Si", 0.16], ["N to 1 Ni; H to 1 Ni; Si to 3 Ni and 1 Si", 0.17]], "structure_Å": "C1 0.00 0.00 4.47; H2 0.52 -0.71 5.13; H3 0.31 1.02 4.75; H4 -1.07 -0.09 4.64; C5 0.36 -0.27 3.03; N6 -0.52 -0.60 2.10; C7 -1.94 -0.90 2.42; H8 -2.35 -1.23 1.45; C9 -2.13 -2.10 3.35; H10 -1.52 -2.94 2.99; H11 -1.88 -1.91 4.40; H12 -3.18 -2.42 3.31; C13 -2.78 0.34 2.76; H14 -2.49 0.86 3.69; H15 -2.67 1.10 1.95; H16 -3.84 0.06 2.83; N17 1.69 -0.17 2.69; Si18 2.09 -0.57 0.99; C19 2.70 0.41 3.61; H20 2.35 0.25 4.63; C21 4.04 -0.33 3.48; H22 4.49 -0.17 2.49; H23 4.74 0.06 4.23; H24 3.91 -1.41 3.63; C25 2.86 1.91 3.35; H26 1.89 2.43 3.43; H27 3.56 2.35 4.07; H28 3.25 2.08 2.34; Ni(s) -0.07 -0.73 0.20; Si(s) 2.09 -0.58 -1.42; Ni(s) 1.31 1.33 -0.47; Ni(s) 4.08 -0.41 -0.32; Ni(s) 2.82 -2.52 0.04"}, "notes_on_the_results": {"doubts": ["It moves an atom of the slab by 0.82 Å, so it doesn't simply lie on the face as that was cut."]}, "run_times": ["a search for a fragment's poses with the learned potential PET-MAD (136 atoms): 1,331 s on 16 vCPUs (AMD EPYC).", "relaxations with a learned potential, and not DFT (136 atoms): 22 s on one shared H100.", "rev-vdW-DF2 relaxation of a slab, 5 runs (108 to 136 atoms): 70 to 894 s each on 16 vCPUs (AMD EPYC, Intel Xeon).", "rev-vdW-DF2 single point on a slab, with a search for lower electronic states, 3 runs (108 to 136 atoms): 65 to 739 s each on 16 vCPUs (AMD EPYC, Intel Xeon).", "r²SCAN+rVV10 single point on a slab, with a search for lower electronic states, 2 runs (108 to 136 atoms): 272 to 781 s each on 16 vCPUs (AMD EPYC, Intel Xeon).", "optB88-vdW single point on a slab, with a search for lower electronic states, 2 runs (108 to 136 atoms): 57 to 76 s each on 16 vCPUs (AMD EPYC).", "RPBE single point on a slab, with a search for lower electronic states, 2 runs (108 to 136 atoms): 70 to 124 s each on 16 vCPUs (AMD EPYC, Intel Xeon).", "rev-vdW-DF2 force constants of an adsorbate by finite differences in the DFT code, 5 runs (136 atoms): 824 to 1,193 s each on 16 vCPUs (AMD EPYC)."]}